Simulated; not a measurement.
{"material": "amorphous Ge₃₁Sb₂₃Se₂₅Te₂₁", "nominal_atomic_percent": {"Ge": 31.0, "Sb": 23.0, "Se": 25.0, "Te": 21.0}, "how_its_cells_were_made": "A learned potential (a NEP) cooled 6 melts of about 100 atoms (starting temperature 1200 K) at 0.7 K/ps, under 0.3 GPa, and another, PET-MAD, annealed them. VASP, in r²SCAN+rVV10 without spin, then relaxed each glass's atoms and volume at 0 K. The melts were cooled under a load, which was chosen to bring six trial glasses near their measured densities. So fast a quench leaves more disorder than a real glass has, and the composition may really crystallise or unmix.", "cells": 6, "density": {"method": "The volume that VASP's r²SCAN+rVV10 gave after the learned potential's quench.", "known_error": "It was about 4% under the measured density in 32 chalcogenide glasses and films.", "g_per_cm3": 5.39}, "thermal_conductivity": {"method": "Calculated by the harmonic theory of Allen and Feldman, in r²SCAN+rVV10 without spin, by our plane-wave PAW DFT code. That relaxed each cell's atoms again at its volume, to 0.003 eV/Å, and found its force constants by perturbation theory, at 300 eV and Γ. They were interpolated to 4×4×4 wavevectors, with the long-ranged forces of the Born charges. Those forces are left out in cells 1, 2, 3 and 5, and the levels there are smeared by 0.05 eV. A mode's diffusivity sums its couplings to the others by the heat flux, and we gave that sum's delta function a Gaussian's standard deviation of 0.32 to 0.37 meV, which is four spacings of the lower half of the modes. The modes have Bose–Einstein statistics, and the structure is frozen at every temperature. Anharmonicity, the long free paths of sound waves, any electrons' heat and a film's interfaces are left out.", "known_error": "It usually reads low, and it failed its check on changes. For about 35 chalcogenide glasses and films at room temperature, it gave a median of about 0.75 of the measured value, and 0.6 to 1.15 for eight in ten. Most bulk selenides read about 0.7, as did Ge₂Sb₂Te₅, the best-measured film, while one laboratory's films and two Te-rich glasses mostly read high. It followed the changes among bulk Ge–Ga–Se glasses, but among like tellurides it did worse than assuming none. Other temperatures are unchecked, and many such glasses soften or crystallise below 600 K.", "numerical_tests": "In tests on about ten chalcogenide cells, another k-point moved the value at 300 K by up to 4%, and the recommended 500 eV by about 1% at most. Leaving out the Born charges' forces lowered it by 2 to 6%. VASP's force constants, with our own sum, gave 7% more in one cell. Twice the atoms moved GeSe₂'s by −1 ± 3%.", "at_300_k_w_per_m_k": 0.168, "its_standard_error_over_the_cells": 0.002, "by_cell_at_300_k_w_per_m_k": {"1": 0.164, "2": 0.173, "3": 0.164, "4": 0.174, "5": 0.173, "6": 0.163}, "thermal_diffusivity_at_300_k_mm2_per_s": 0.126, "by_temperature_w_per_m_k": {"100 K": 0.155, "150 K": 0.163, "200 K": 0.166, "250 K": 0.167, "300 K": 0.168, "400 K": 0.169, "500 K": 0.169, "600 K": 0.17}, "notes_on_the_results": {"cautions": ["Cell 3: Its response to a field was very uneven, or off by over 10% by the program's estimate, so it was run again without the field."]}}, "minimum_thermal_conductivity": {"method": "Cahill and Pohl's formula, for comparison, with the speeds of sound from Voigt's averages of VASP's r²SCAN+rVV10 elastic constants. For those a learned potential proposed how the ions follow a strain.", "known_error": "It reads high. For about 35 chalcogenides, the value at 300 K was a median 1.3 times the measured one, and 1.1 to 2.1 for eight in ten. Such cells' Young's moduli average about 14% under the measured ones, so the speeds are probably a little low.", "longitudinal_and_transverse_speeds_km_per_s": [2.61, 1.44], "at_300_k_w_per_m_k": 0.31, "at_high_temperature_w_per_m_k": 0.32}, "thermodynamics": {"method": "Our harmonic sums over the same r²SCAN+rVV10 modes of our DFT code, at constant volume.", "known_error": "They weren't checked against measurements. They leave out anharmonicity, expansion, the glass transition and the configurational entropy.", "heat_capacity_j_per_g_k": {"100 K": 0.196, "150 K": 0.225, "200 K": 0.238, "250 K": 0.244, "300 K": 0.248, "400 K": 0.252, "500 K": 0.254, "600 K": 0.255}, "vibrational_entropy_at_300_k_j_per_k_and_mole_of_atoms": 44.2, "zero_point_energy_mev_per_atom": 22.4}, "vibrations": {"method": "Our sums over the same harmonic r²SCAN+rVV10 modes and Allen–Feldman diffusivities of our DFT code, with the cells pooled. A participation ratio is 1 where all atoms share a mode's energy equally.", "known_error": "They weren't checked against measurements. In four cells of various glasses, VASP's wavenumbers agreed within about 5 cm⁻¹ (root mean square). So small a cell describes the lowest band poorly, and overstates a localised mode's participation ratio.", "columns": ["per cent of the modes", "their mean diffusivity in mm²/s", "per cent of the conductivity at 300 K", "their mean participation ratio at Γ", "per cent of the infrared intensity at Γ, by the Born charges of cells 4 and 6"], "by_wavenumber_per_cm": {"0 to 20": [2.0, 0.597, 9.7, 0.37, 0.7], "20 to 40": [8.9, 0.325, 23.8, 0.45, 3.3], "40 to 60": [13.1, 0.224, 24.0, 0.48, 5.8], "60 to 80": [13.5, 0.166, 18.2, 0.48, 8.7], "80 to 100": [10.9, 0.114, 10.1, 0.39, 11.3], "100 to 120": [6.7, 0.079, 4.3, 0.28, 8.7], "120 to 140": [6.9, 0.053, 2.9, 0.21, 12.3], "140 to 160": [8.0, 0.041, 2.6, 0.2, 13.4], "160 to 180": [7.5, 0.034, 2.0, 0.17, 10.6], "180 to 200": [6.1, 0.023, 1.1, 0.11, 7.9], "200 to 220": [5.4, 0.018, 0.7, 0.1, 5.6], "220 to 240": [4.6, 0.013, 0.4, 0.08, 4.8], "240 to 260": [3.1, 0.007, 0.2, 0.06, 3.3], "260 to 280": [2.5, 0.007, 0.1, 0.05, 3.1], "280 to 300": [0.7, 0.001, 0.0, 0.04, 0.5], "300 to 320": [0.1, 0.0, 0.0, 0.03, 0.0]}}, "run_times": ["r²SCAN+rVV10 relaxation, perturbation theory and Allen–Feldman sums in our DFT code, 4 runs (96 to 104 atoms): 704 to 1,206 s each on 16 vCPUs (AMD EPYC).", "r²SCAN+rVV10 relaxation, perturbation theory with a field and Allen–Feldman sums in our DFT code, 3 runs (96 to 104 atoms): 940 to 3,256 s each on 16 vCPUs (AMD EPYC)."]}